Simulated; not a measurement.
{"film": "amorphous SiOₓ with x = 1.75", "guest": "Hf", "method": "Plane-wave PAW DFT in our DFT code, at Γ, in fixed periodic cells with one added atom of the guest. Many starts were proposed by a learned potential, and r²SCAN found every structure here, with a cutoff of 330 eV, coarse grids and a held total spin. Energies are single points at those structures, with a free spin and the program's search for lower electronic states, in r²SCAN, r²SCAN+rVV10 and PBEsol at 570 eV, and in HSE06 and DD-PBE0 at 510 eV. (The cutoffs are smooth, and the program's warnings quote their upper ends, 10% higher.) Another method may prefer another site, spin or path than r²SCAN's. DD-PBE0 is PBE0 with 1/ε∞ of exact exchange, here 0.43. A full shell with a wide gap was tested for a magnetic state only in r²SCAN. There is no spin–orbit coupling, and no thermal or zero-point term. A cell's highest filled and lowest empty Kohn–Sham levels are given where they lie at the guest, shifted for its images, which can put them outside the gap.", "cells": "The film is modelled by 5 periodic cells, with no surface, which were chosen from 12 for a low energy and a wide gap. Each was built from chosen groups, with no dangling bond, by Wooten, Winer and Weaire's bond switching on our own rough springs, at a chosen 2.2 g/cm³, so its chemistry is assumed, and a deposited film has more defects. The learned potential PET-MAD-S 1.6 then relaxed each, with or without a brief anneal, and kept whichever of 30 or more local disturbances lowered it, and r²SCAN+rVV10 relaxed it to zero stress. This record uses 2 of them.", "check_against_measurements": "We found no measured energy of solution or charge level to check these against. Ten ions' bonds in silica, two silicate glasses and As₂Se₃ were a mean of 3.7% from those in X-ray absorption, and mostly too long, which missed our mark of 3%. The measured ions have compensating charges nearby, which these lack, and six are in a glass of another composition.", "known_errors": "Cells scatter by a median 0.14 eV, and in 10 trials another seed's first search moved the stablest energy by a mean of 0.15 eV (each about 6% of a typical one), and at worst by 0.65 eV. In cells four times as large, 9 energies at charge +1 moved by a mean of 0.02 eV (about 1%), 16 at +2 by 0.10 eV (2%), and 10 at higher charges by 0.25 eV (5%), and at worst by 0.53 eV. About a tenth of charged sites have a potential that is centred away from the guest, and can be further off. VASP's r²SCAN, at the same structures, differed from 21 energies of solution by a mean of 0.04 eV (1.5%). A search twice as hard found a site over 0.1 eV lower for 16 of 81 charges, and ended that much higher for 3. Real films have rarer and deeper sites, and other defects, than a few small cells do, and their density may differ.", "film_alone": {"atoms_in_a_cell": {"Si": 40, "O": 70}, "density_g_per_cm3": 2.28, "r²SCAN_permittivity_at_Γ_as_a_median_of_three_cells": {"static": 4.16, "optical": 2.35}, "gap_at_Γ_eV": {"r²SCAN": 4.88, "r²SCAN+rVV10": 4.83, "PBEsol": 4.38, "HSE06": 5.78, "DD-PBE0": 8.06}}, "definitions": "An energy of solution is that of moving one atom from its own crystal (hcp Hf, relaxed in each semilocal method on a dense mesh), or from the vacuum, to the lowest site found in a cell. Any electrons go to or from the middle of that method's gap. A real contact sets another Fermi level, and each eV higher adds the charge × 1 eV, so a negative energy needn't mean that the metal dissolves. A charge is the whole cell's, and needn't be the guest's oxidation state. Its images are corrected by Kumagai and Oba's scheme. Charges from 0 to +3 were tried. A learned potential relaxed over 100 starts in a cell, in its voids and its bonds, and at each charge r²SCAN relaxed the lowest few and some others. The guest replaces no atom, so a slow reaction with the film could end lower. A charge has values only if r²SCAN leaves no loose electron, hole or spin in the film in at least half of the cells, though the film's own bonds may take up or give a pair of electrons. A level under 0 or over the gap lies in a band. Two of the film's atoms count as bonded up to 0.33 Å over their covalent radii's sum, unless both are Si, Ge, B or P and they share two or more N, O or C neighbours. A bond is listed as broken or made only if their distance also changes by over 0.5 Å, and a metal's contacts with metals, Si or Ge aren't listed.", "stablest_charge_at_mid-gap": {"r²SCAN": "0", "r²SCAN+rVV10": "0", "PBEsol": "0", "HSE06": "0", "DD-PBE0": "0"}, "its_mean_energy_of_solution_eV": {"from_its_crystal": {"r²SCAN": 1.64, "r²SCAN+rVV10": 1.53, "PBEsol": 1.59}, "from_the_free_atom": {"r²SCAN": -4.73, "r²SCAN+rVV10": -5.15, "PBEsol": -5.47, "HSE06": -4.29, "DD-PBE0": -4.02}}, "references'_moments_μB": {"the_free_atom": 2.0}, "mean_charge_levels_over_the_valence_edge_eV": {"r²SCAN": {"+3/+2": -0.55, "+2/0": 1.67}, "r²SCAN+rVV10": {"+3/+2": -0.55, "+2/0": 1.67}, "PBEsol": {"+3/+2": -0.91, "+2/0": 1.46}, "HSE06": {"+3/+2": 0.04, "+2/0": 2.24}, "DD-PBE0": {"+3/+2": 1.58, "+2/0": 3.52}}, "methods_agree_on": {"the_stablest_charge": true, "the_sign_from_its_crystal": true, "the_sign_from_the_free_atom": true}, "by_charge": {"0": {"mean_from_its_crystal_eV": {"r²SCAN": 1.64, "r²SCAN+rVV10": 1.53, "PBEsol": 1.59}, "mean_from_the_free_atom_eV": {"r²SCAN": -4.73, "r²SCAN+rVV10": -5.15, "PBEsol": -5.47, "HSE06": -4.29, "DD-PBE0": -4.02}, "r²SCAN_lowest_sites": {"cell 1": {"from_its_crystal_eV": 1.89, "film's_bonds_changed": {"broken": {"Si–O": 3}, "made": {"Si–Si": 1}}, "neighbours_Å": "O 1.92, O 1.93, O 2.00, O 2.16, O 2.32, O 2.50", "cell's_moment_μB": 0, "highest_filled_level": {"over_the_film's_valence_edge_eV": 0.57, "share_on_the_guest": 0.01}, "lowest_empty_level": {"over_the_film's_valence_edge_eV": 4.64, "share_on_the_guest": 0.39}, "atoms_within_3.6_Å_of_the_guest_xyz": "O -1.18 0.15 1.51; O -1.31 0.72 -1.23; O 0.47 1.94 0.05; O 2.10 -0.14 0.49; O 1.02 -1.89 -0.88; O 0.65 -1.90 1.49; Si 2.14 -1.95 0.57; Si -2.07 2.16 -0.87; O -2.46 -1.96 -0.46; O 1.50 0.85 -2.79; Si -1.28 0.07 3.11; Si 3.24 0.96 -0.02; Si 1.42 3.03 0.73; Si 0.30 -3.29 -1.42"}, "cell 2": {"film's_bonds_changed": {"broken": {"Si–O": 4}, "made": {"Si–Si": 1, "Si–O": 1}}, "neighbours_Å": "O 1.91, O 1.92, O 1.94, Si 2.66", "cell's_moment_μB": 0, "highest_filled_level": {"over_the_film's_valence_edge_eV": 0.53, "share_on_the_guest": 0.24}, "lowest_empty_level": {"over_the_film's_valence_edge_eV": 4.12, "share_on_the_guest": 0.44}, "atoms_within_3.6_Å_of_the_guest_xyz": "O -1.63 0.59 -0.81; O 0.71 1.19 1.33; O 0.47 -1.88 -0.08; Si 1.32 0.32 -2.29; Si 1.50 -2.67 0.88; Si -2.17 1.87 -1.60; O 2.90 0.30 -1.75; O 2.83 -1.74 1.05; Si 1.50 2.14 2.36"}}}, "+1": {"mean_from_its_crystal_eV": {"r²SCAN": 2.56, "r²SCAN+rVV10": 2.41, "PBEsol": 2.61}, "mean_from_the_free_atom_eV": {"r²SCAN": -3.8, "r²SCAN+rVV10": -4.27, "PBEsol": -4.45, "HSE06": -3.4, "DD-PBE0": -3.34}, "r²SCAN_lowest_sites": {"cell 1": {"from_its_crystal_eV": 2.49, "charge_correction_in_that_eV": 0.44, "film's_bonds_changed": {"broken": {"Si–O": 2}}, "neighbours_Å": "O 1.90, O 1.92, O 2.08, O 2.25, O 2.35", "cell's_moment_μB": 1.0, "guest's_Hirshfeld_moment_μB": 0.29, "highest_filled_level": {"over_the_film's_valence_edge_eV": 1.01, "share_on_the_guest": 0.22}, "lowest_empty_level": {"over_the_film's_valence_edge_eV": 2.58, "share_on_the_guest": 0.26}, "atoms_within_3.6_Å_of_the_guest_xyz": "O -0.77 1.68 -0.40; O -0.72 -0.98 -1.48; O 1.93 -0.68 -0.37; O 0.07 -0.34 2.22; O -2.08 -0.26 1.06; Si 2.56 1.00 -0.72; Si -1.45 -1.08 2.35; Si -0.71 2.73 -1.63; O 2.20 0.83 -2.34; Si 1.24 0.46 3.18; Si 2.75 -2.10 -0.28; O -1.34 -2.60 1.91; Si -1.49 -1.74 -2.69; O 1.60 -3.18 -0.02"}, "cell 2": {"from_its_crystal_eV": 2.63, "charge_correction_in_that_eV": 0.43, "film's_bonds_changed": {"broken": {"Si–O": 1}}, "neighbours_Å": "O 1.91, O 2.13, O 2.26, O 2.27, O 2.34, Si 2.94", "cell's_moment_μB": 1.0, "guest's_Hirshfeld_moment_μB": 0.64, "highest_filled_level": {"over_the_film's_valence_edge_eV": 1.3, "share_on_the_guest": 0.54}, "lowest_empty_level": {"over_the_film's_valence_edge_eV": 2.76, "share_on_the_guest": 0.35}, "atoms_within_3.6_Å_of_the_guest_xyz": "O -0.75 -0.80 1.56; O 0.25 0.03 -2.11; O 1.27 1.10 1.50; O -0.96 -1.77 -1.04; O -0.09 2.34 -0.04; Si 0.48 -1.76 -2.05; Si 2.36 -1.72 -0.37; Si 0.47 2.54 1.51; O 2.80 -1.01 1.09; Si 2.45 0.09 2.25; Si -0.69 0.92 -3.15; Si -1.20 -1.53 2.92"}}}, "+2": {"mean_from_its_crystal_eV": {"r²SCAN": 3.18, "r²SCAN+rVV10": 3.03, "PBEsol": 3.05}, "mean_from_the_free_atom_eV": {"r²SCAN": -3.18, "r²SCAN+rVV10": -3.66, "PBEsol": -4.01, "HSE06": -2.99, "DD-PBE0": -3.0}, "r²SCAN_lowest_sites": {"cell 1": {"from_its_crystal_eV": 3.35, "charge_correction_in_that_eV": 1.64, "film's_bonds_changed": {"broken": {"Si–O": 1}}, "neighbours_Å": "O 1.86, O 2.17, O 2.18, O 2.28, O 2.35, O 2.40, O 2.47", "cell's_moment_μB": 0, "highest_filled_level": {"over_the_film's_valence_edge_eV": -1.58, "share_on_the_guest": 0.01}, "lowest_empty_level": {"over_the_film's_valence_edge_eV": 1.72, "share_on_the_guest": 0.61}, "atoms_within_3.6_Å_of_the_guest_xyz": "O -0.78 0.58 1.59; O 2.14 0.25 0.30; O 0.77 -1.53 1.35; O 1.26 -1.63 -0.97; O 0.35 2.31 -0.30; O -1.79 -1.53 -0.44; O -1.89 1.37 -0.81; Si 2.35 -1.58 0.47; Si -1.15 2.85 -0.80; Si -0.98 0.44 3.21; Si 0.67 -3.07 -1.59; Si -1.40 -3.24 -0.58; Si 0.36 -2.18 2.84"}, "cell 2": {"from_its_crystal_eV": 3.01, "charge_correction_in_that_eV": 1.54, "film's_bonds_changed": {"broken": {"Si–O": 2}}, "neighbours_Å": "O 1.87, O 1.94, O 2.16, O 2.25, O 2.28, O 2.40", "cell's_moment_μB": 0, "lowest_empty_level": {"over_the_film's_valence_edge_eV": 2.29, "share_on_the_guest": 0.59}, "atoms_within_3.6_Å_of_the_guest_xyz": "O -0.25 1.45 -1.14; O 1.15 0.49 1.48; O -1.44 0.88 1.34; O 0.62 -1.93 -0.97; O -2.11 -0.85 -0.18; O 2.07 0.09 -1.21; Si -2.91 0.34 0.74; Si 2.10 -1.50 -1.65; Si -0.61 1.67 2.81; Si 2.51 0.08 2.30; Si -0.94 2.68 -2.00"}}}, "+3": {"mean_from_its_crystal_eV": {"r²SCAN": 6.17, "r²SCAN+rVV10": 5.99, "PBEsol": 6.15}, "mean_from_the_free_atom_eV": {"r²SCAN": -0.19, "r²SCAN+rVV10": -0.69, "PBEsol": -0.91, "HSE06": -0.15, "DD-PBE0": -0.55}, "r²SCAN_lowest_sites": {"cell 1": {"from_its_crystal_eV": 6.35, "charge_correction_in_that_eV": 3.42, "film's_bonds_changed": "none", "neighbours_Å": "O 2.17, O 2.18, O 2.19, O 2.22, O 2.38, O 2.44", "cell's_moment_μB": 1.0, "guest's_Hirshfeld_moment_μB": 0.8, "highest_filled_level": {"over_the_film's_valence_edge_eV": -0.75, "share_on_the_guest": 0.72}, "lowest_empty_level": {"over_the_film's_valence_edge_eV": 0.48, "share_on_the_guest": 0.6}, "atoms_within_3.6_Å_of_the_guest_xyz": "O 0.12 -2.13 -0.35; O -0.86 0.86 -1.81; O 1.22 0.26 1.80; O -1.30 -1.13 1.40; O 2.34 -0.28 -0.36; O -1.84 1.57 0.29; Si -1.04 -2.65 0.76; Si 2.78 0.24 1.17; Si -2.02 2.00 -1.30; Si -1.75 -0.64 2.97; Si -0.34 0.69 -3.46"}, "cell 2": {"from_its_crystal_eV": 5.99, "charge_correction_in_that_eV": 3.36, "film's_bonds_changed": "none", "neighbours_Å": "O 2.13, O 2.20, O 2.21, O 2.23, O 2.26, O 2.28", "cell's_moment_μB": 1.0, "guest's_Hirshfeld_moment_μB": 0.71, "highest_filled_level": {"over_the_film's_valence_edge_eV": -0.65, "share_on_the_guest": 0.64}, "lowest_empty_level": {"over_the_film's_valence_edge_eV": 0.92, "share_on_the_guest": 0.61}, "atoms_within_3.6_Å_of_the_guest_xyz": "O -0.93 -1.29 1.42; O 0.91 -0.97 -1.75; O -1.02 1.90 -0.48; O 1.94 -1.01 0.43; O 0.80 1.80 1.10; O -1.77 -1.20 -0.80; Si 2.13 -1.89 -1.01; Si -2.21 -2.01 0.59; Si 0.04 3.04 0.25; Si 1.31 1.16 2.60; O -0.07 0.44 3.14; O -1.18 -0.05 -2.96; Si -2.49 -0.48 -2.12; Si 2.89 -0.19 1.60; Si -0.63 -1.09 3.11; Si 0.25 -0.73 -3.30"}}}}, "doubts": ["Some of these results are doubtful; see the notes after them."], "notes_on_the_results": {"doubts": ["No lower charge than the stablest was tried."]}, "run_times": ["the guest's starting places, by geometry alone, 2 runs: 15 to 17 s each on 4 vCPUs (AMD EPYC 9755).", "relaxations with a learned potential, and not DFT, 16 runs (111 atoms): 3 to 23 s each on one shared H100.", "relaxations at each charge, in r²SCAN at the searches' cutoff, in our DFT code, 2 runs (111 atoms): 162 to 180 s each on one H100.", "single points in r²SCAN, then r²SCAN+rVV10, then PBEsol, with the search for lower states, in our DFT code, 10 runs (110 to 111 atoms): 52 to 392 s each on 8 vCPUs (AMD EPYC, AMD EPYC 9755).", "single points in HSE06, then DD-PBE0, with the search for lower states, in our DFT code, 2 runs (110 atoms): 16 to 18 s each on one H200.", "relaxations of the film with the guest taken out, in r²SCAN at the searches' cutoff, in our DFT code, 2 runs (110 atoms): 476 to 482 s each on 4 vCPUs (AMD EPYC 9755).", "single points in HSE06, then DD-PBE0, with the search for lower states, in our DFT code, 8 runs (111 atoms): 27 to 88 s each on one H100.", "relaxations at each charge, in r²SCAN at the searches' cutoff, in our DFT code (111 atoms): 1,366 s on 4 vCPUs (AMD EPYC 9755).", "single points in r²SCAN, with the search for lower states, in our DFT code (110 atoms): 556 s on 8 vCPUs (AMD EPYC 9755).", "the free atom in r²SCAN, in our DFT code (1 atoms): 132 s on 8 vCPUs (AMD EPYC).", "the free atom in r²SCAN+rVV10, in our DFT code (1 atoms): 177 s on 8 vCPUs (AMD EPYC).", "the free atom in PBEsol, in our DFT code (1 atoms): 54 s on 8 vCPUs (AMD EPYC).", "the free atom in HSE06, in our DFT code (1 atoms): 108 s on 8 vCPUs (AMD EPYC).", "the free atom in DD-PBE0, in our DFT code (1 atoms): 238 s on 8 vCPUs (AMD EPYC 9755).", "the guest's own crystal, relaxed in r²SCAN, in our DFT code (2 atoms): 23 s on 8 vCPUs (AMD EPYC).", "the guest's own crystal, relaxed in r²SCAN+rVV10, in our DFT code (2 atoms): 26 s on 8 vCPUs (AMD EPYC).", "the guest's own crystal, relaxed in PBEsol, in our DFT code (2 atoms): 13 s on 8 vCPUs (AMD EPYC)."]}